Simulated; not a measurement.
{"formula": "MnCr2VO6", "space_group": "P1", "property": "Bader charges", "method": {"name": "r²SCAN+U (U = 1.7 eV on Mn, 1 eV on Cr and 1 eV on V), with Bader's analysis of the density", "program": "our DFT code", "known_error": "In our tests on over 100 crystals, our DFT code's and VASP's mean charges of an element differed by 0.01 e in the median, and by about 0.3 e at most, in perchlorates, where our DFT code's match a calculation with all the electrons."}, "notes": ["A Bader charge is not an oxidation state: in a salt it's usually smaller, and in an alloy it also counts how the atoms share the space.", "Our own script averages the atoms' charges, and gives any maximum of the density on a bond between two like atoms of a non-metal or metalloid to those atoms.", "The remaining notes are on the crystal's structure and ground state.", "In our tests on oxides, the gap in r²SCAN with a U missed measured ones by 0.5 eV on average, and was about as often too wide as too narrow.", "r²SCAN+U can choose the wrong magnetic order, or give one to a crystal that really has none."], "structure": {"cell": {"a": 5.017, "b": 5.059, "c": 5.446, "alpha": 62.02, "beta": 62.16, "gamma": 60.02}, "sites": [["Mn", "1a", 0, 0, 0], ["Cr", "1a", 0.2889, 0.2879, 0.1253], ["Cr", "1a", 0.7877, 0.7964, 0.6196], ["V", "1a", 0.4956, 0.4832, 0.5288], ["O", "1a", 0.0875, 0.4162, 0.8232], ["O", "1a", 0.1943, 0.8843, 0.3428], ["O", "1a", 0.409, 0.67, 0.8301], ["O", "1a", 0.5571, 0.2015, 0.3492], ["O", "1a", 0.6678, 0.0831, 0.8301], ["O", "1a", 0.8714, 0.5618, 0.3522]], "relaxed_in": "r²SCAN+U (U = 1.7 eV on Mn, 1 eV on Cr and 1 eV on V)", "starting_structure": "a calculated one from the Alexandria database"}, "values": {"mean_charges_e": {"Mn": 1.59, "Cr": 1.87, "V": 2.17, "O": -1.25}, "mean_basin_volumes_Å3": {"Mn": 9.3, "Cr": 7.7, "V": 7.1, "O": 11.5}}, "ground_state": {"method": "r²SCAN+U", "program": "our DFT code", "energy_above_hull_meV_per_atom": 55, "magnetic_order": "ferrimagnetic"}, "run_times": {"this_property": ["Our DFT code, r²SCAN+U single point with Bader charges (10 atoms, 448 k-points, spin-polarised): 74 s on 16 vCPUs (AMD EPYC)."]}}